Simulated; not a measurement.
{"formula": "SrTeS3", "space_group": "P2_1/m", "property": "relaxed structure and formation energy", "method": {"name": "r²SCAN+rVV10", "program": "dft"}, "notes": ["A learned potential took the relaxation's first steps, and DFT finished it. No distortion of lower symmetry was looked for, except any that an order of spins or orbitals brings, so the crystal may be unstable against one.", "The values with spin–orbit coupling rest on a further run, with no atom moved. All the others leave it out.", "The hull is built from a list of measured and predicted phases of these elements, in the same method. Most of those were relaxed by a learned potential and then loosely by DFT, which in a few left the potential's cell as it was.", "A label such as S1 counts that element's sites, in the structure's order.", "The formation energy is relative to fcc Sr (ferromagnetic in r²SCAN+rVV10, unlike the real metal; the moments lower that metal by about 8 meV per Sr atom), trigonal Te and orthorhombic S₈.", "Without spin–orbit coupling, a narrow gap in r²SCAN+rVV10 of a compound of Sb, Te, Hg or Tl can be too wide as well as too narrow."], "caution": "Some of these results are doubtful; see the notes after them.", "values": {"formation_energy_eV_per_atom": -0.925, "energy_above_hull_meV_per_atom": 109, "cohesive_energy_eV_per_atom": 3.66, "band_gap_eV": 0.61, "gap_is_direct": true, "least_direct_gap_eV": 0.61, "density_g_per_cm3": 4.11, "volume_Å3_per_atom": 25.15, "magnetic_order": "none", "formation_energy_with_spin_orbit_eV_per_atom": -0.917, "band_gap_with_spin_orbit_eV": 0.56, "least_direct_gap_with_spin_orbit_eV": 0.56, "dimensions_of_bonding": 3, "is_polar": false, "nearest_neighbours_Å": {"Te–S": 2.36, "Sr–S": 2.97}, "neighbours": {"Sr": "8 S at 2.97 to 3.19 Å", "Te": "6 S (1 at 2.36, 4 at 2.70 to 2.74 and 1 at 3.10 Å)", "S1": "2 Te at 2.70 Å (95° apart) and 3 Sr (1 at 3.13 and 2 at 3.19 Å)", "S2": "3 Te (2 at 2.74 and 1 at 3.10 Å, the nearest two 93° apart) and 2 Sr at 3.08 Å", "S3": "1 Te at 2.36 Å and 3 Sr (2 at 2.97 and 1 at 3.11 Å)"}, "shortest_distances_of_other_pairs_Å": {"Sr–Sr": 3.96}, "lowest_mixture_of_other_formulas": [{"formula": "SrS", "space_group": "Fm-3m", "share_of_atoms": 0.4, "formation_energy_eV_per_atom": -2.489, "structure_is_from": "the Materials Project"}, {"formula": "S", "share_of_atoms": 0.4}, {"formula": "Te", "share_of_atoms": 0.2}], "energy_above_that_mixture_meV_per_atom": 70}, "structure": {"cell": {"a": 7.777, "b": 3.961, "c": 8.25, "beta": 98.22}, "sites": [["Sr", "2e", 0.1599, 0.25, 0.2881], ["Te", "2e", 0.672, 0.25, 0.1709], ["S", "2e", 0.1185, 0.25, 0.9054], ["S", "2e", 0.5627, 0.25, 0.7941], ["S", "2e", 0.8179, 0.25, 0.4418]], "relaxed_in": "r²SCAN+rVV10", "before_relaxation": {"source": "a calculated one from the Alexandria database", "space_group": "P2_1/m", "cell": {"a": 7.842, "b": 4.007, "c": 8.307, "beta": 97.01}, "sites": [["Sr", "2e", 0.1582, 0.25, 0.2925], ["Te", "2e", 0.6733, 0.25, 0.1662], ["S", "2e", 0.1177, 0.25, 0.9085], ["S", "2e", 0.5665, 0.25, 0.8071], ["S", "2e", 0.8137, 0.25, 0.4411]]}}, "notes_on_the_results": {"notes": ["With a gap as narrow as this crystal's, r²SCAN+rVV10 can put the wrong valley lowest, as it does in Ge.", "Through its 8 S, Sr shares faces with 2 Sr and 1 Te, edges with 4 Sr and 3 Te, and corners with 6 Te. Through its 6 S, Te shares a face with 1 Sr, edges with 3 Sr and 4 Te, and corners with 6 Sr.", "The crystal lies 109 meV per atom above another structure of this formula, one built by analogy with a form of SrSnS₃, in space group P2_12_12_1. That structure has a formation energy of −1.035 eV per atom and 25.0 Å³ per atom, and is listed with 20 atoms in its primitive cell. On its own mesh of k-points, that structure's gap is 1.6 eV in r²SCAN+rVV10.", "No moments survive from a start with parallel spins.", "The band gap is direct, at the zone-boundary point k = (0.5, 0, 0). Here k is in the reciprocal axes of the conventional cell."], "on_the_method": {"known_error": "On compounds with a large volume per atom in our tests, it missed measured formation enthalpies by 0.06 eV per atom and volumes by 1.7% on average. Its competing phases and elements may have used any of our builds. Put on one zero, their energies agreed within 0.13 meV per atom in nine of ten, but about one magnetic run in fifty ended in another state."}}, "run_times": {"relaxation_and_ground_state": ["The learned potential PET-MAD, first guess at the structure, which DFT may not use (10 atoms): 16 s on 4 vCPUs (AMD EPYC).", "r²SCAN+rVV10 single point, 3 runs (10 atoms): from 10 s (48 k-points) to 19 s (150 k-points) on 4 vCPUs (Intel Xeon), summing to 42 s.", "r²SCAN+rVV10 relaxation (10 atoms, 36 k-points, 8 steps): 11 s on 16 vCPUs (Intel Xeon).", "r²SCAN+rVV10 single point with band energies, 2 runs (10 atoms, 90 k-points): 9 s (bands at 31 k-points) and 29 s (bands at 167 k-points) on 16 vCPUs (Intel Xeon).", "r²SCAN+rVV10 single point with band energies (10 atoms, 90 k-points, bands at 15 k-points): 14 s on 4 vCPUs (Intel Xeon).", "r²SCAN+rVV10+SOC single point with band energies (10 atoms, 48 k-points, bands at 13 k-points): 9 s on 16 vCPUs (Intel Xeon).", "Together these used 20 vCPU-minutes."]}}